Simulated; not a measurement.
{"material": "Cu(001) on TaSi₂(0001) (C40 structure)", "family": "metal films on silicides and a germanide", "design": {"metal": "Cu(001)", "substrate": "TaSi2(0001)"}, "interface": "Cu(001) on TaSi₂(0001) (C40 structure)", "metal_structure": "fcc", "model": "A clean film on a clean face, at 0 K. It is strained to a common cell with at least six of its atoms to a layer, and never to a smaller one or a multiple of that, even where the two lattices match, so it usually meets the face at many different sites. The work of adhesion is the work to part them, or twice the metal's surface energy if that is less. The contact angle follows from it by the Young–Dupré equation.", "method": "r²SCAN+rVV10 with PAW at 450 eV, in the DFT code. The learned potential PET-MAD searched for the face's reconstruction and the film's placing, and DFT relaxed the lowest that it found, with the ceramic's lower half held and the film's outer layers rigid. There is no dipole correction. Each material's crystal and surface energy, and an insulator's band edges, were calculated once beforehand, and aren't among this design's timed runs.", "check_against_measurements": {"summary": "No measurement of wetting was found for these crystals, so the values are unchecked. On insulating oxides and halides, the same method's changes were 0.73 J/m² off, against 0.84 for predicting none.", "properties": {}}, "known_limit": "The work to part is the strained film's, while the metal's surface energy is the unstrained one. The contact angle, the cap on the work of adhesion and any interface energy therefore mix the two, and may be biased where the strain changes the film's area by over 5%, as it does in this cell. The size of that bias wasn't calculated.", "work_of_adhesion_J_per_m2": 3.71, "work_to_part_J_per_m2": 3.71, "work_to_part_before_sides_relax_J_per_m2": 3.88, "work_to_part_by_PET_MAD_J_per_m2": 3.17, "given_back_as_sides_relax_J_per_m2": {"film": 0.08, "ceramic": 0.09}, "contact_angle_degrees": 33, "metal_surface_energy_J_per_m2": 2.02, "ceramic_surface_energy_mean_of_both_faces_J_per_m2": 2.76, "first_layer_above_highest_ceramic_atom_angstrom": 1.87, "first_layer_to_nearest_ceramic_atom": {"Cu–Ta": {"least_angstrom": 2.61, "mean_angstrom": 2.77, "film_atoms": 10, "film_atoms_near_the_least": 8, "near_means_within_angstrom": 0.35}, "Cu–Si": {"least_angstrom": 2.36, "mean_angstrom": 2.44, "film_atoms": 10, "film_atoms_near_the_least": 10, "near_means_within_angstrom": 0.35}}, "in_the_top_angstrom_of_a_cell_of_the_bare_face": "2 Si and 1 Ta", "area_angstrom2": 59.0, "film_principal_strains": [-0.0163, -0.0535], "angle_as_laid_between_film_shortest_in_plane_bond_and_face_shortest_repeat_degrees": 0.0, "k_mesh": [5, 2, 1], "crystals": ["TaSi₂ is indexed in P6422, with a = 4.767 Å, c = 6.556 Å, as DFT relaxed it. It started from the Crystallography Open Database's entry 1532207, which PET-MAD relaxed first."], "structure_relaxed_by_PET_MAD": {"cell_angstrom": [[4.767, 0.0, 0.0], [-2.383, 12.384, 0.0], [0.0, 0.0, 29.699]], "elements": ["Ta", "Ta", "Ta", "Si", "Si", "Si", "Si", "Si", "Si", "Ta", "Ta", "Ta", "Si", "Si", "Si", "Si", "Si", "Si", "Ta", "Ta", "Ta", "Si", "Si", "Si", "Si", "Si", "Si", "Ta", "Ta", "Ta", "Si", "Si", "Si", "Si", "Si", "Si", "Ta", "Ta", "Ta", "Si", "Si", "Si", "Si", "Si", "Si", "Ta", "Ta", "Ta", "Si", "Si", "Si", "Si", "Si", "Si", "Cu", "Cu", "Cu", "Cu", "Cu", "Cu", "Cu", "Cu", "Cu", "Cu", "Cu", "Cu", "Cu", "Cu", "Cu", "Cu", "Cu", "Cu", "Cu", "Cu", "Cu", "Cu", "Cu", "Cu", "Cu", "Cu", "Cu", "Cu", "Cu", "Cu", "Cu", "Cu", "Cu", "Cu", "Cu", "Cu", "Cu", "Cu", "Cu", "Cu"], "positions_angstrom": [[2.385, 0.001, 5.676], [0.001, 4.129, 5.676], [2.385, 8.257, 5.676], [0.022, 1.412, 5.501], [2.405, 5.54, 5.501], [0.022, 9.668, 5.501], [2.365, 2.716, 5.5], [-0.019, 6.844, 5.5], [2.365, 10.972, 5.5], [3.576, 2.064, 7.782], [1.192, 6.192, 7.782], [-1.191, 10.32, 7.782], [1.261, 3.483, 7.76], [-1.122, 7.611, 7.76], [1.261, 11.739, 7.76], [1.124, 0.645, 7.76], [3.507, 4.773, 7.76], [1.124, 8.901, 7.76], [1.192, 2.064, 9.962], [-1.192, 6.192, 9.962], [1.192, 10.32, 9.962], [3.632, 0.655, 9.962], [1.249, 4.783, 9.962], [-1.134, 8.911, 9.962], [3.518, 3.473, 9.962], [1.134, 7.601, 9.962], [-1.249, 11.729, 9.962], [2.384, -0.002, 12.151], [-0.006, 4.129, 12.15], [2.383, 8.255, 12.152], [0.008, 1.315, 12.152], [2.377, 5.447, 12.152], [-0.001, 9.573, 12.156], [2.374, 2.811, 12.152], [0.004, 6.937, 12.156], [2.387, 11.063, 12.153], [3.574, 2.064, 14.327], [1.185, 6.179, 14.363], [-1.184, 10.338, 14.359], [1.246, 3.492, 14.327], [-1.134, 7.618, 14.318], [1.257, 11.729, 14.328], [1.136, 0.645, 14.333], [3.51, 4.788, 14.329], [1.136, 8.898, 14.324], [1.193, 2.072, 16.419], [-1.19, 6.222, 16.448], [1.194, 10.294, 16.446], [3.564, 0.632, 16.509], [1.188, 4.803, 16.734], [-1.194, 8.92, 16.522], [3.598, 3.499, 16.501], [1.202, 7.588, 16.544], [-1.178, 11.726, 16.727], [4.781, 3.345, 18.597], [4.784, 5.804, 18.743], [4.77, 8.286, 18.511], [4.77, 10.776, 18.743], [4.772, 13.241, 18.609], [7.158, 3.376, 18.586], [7.132, 5.827, 18.745], [2.387, 8.298, 18.504], [2.418, 10.766, 18.738], [2.392, 13.214, 18.598], [3.594, 2.104, 20.505], [3.58, 4.558, 20.544], [3.582, 7.078, 20.512], [3.59, 9.505, 20.548], [3.584, 12.026, 20.568], [5.978, 2.102, 20.491], [5.964, 4.56, 20.569], [5.964, 7.083, 20.551], [5.973, 9.512, 20.511], [5.968, 12.029, 20.547], [4.777, 3.342, 22.419], [4.777, 5.819, 22.419], [4.777, 8.296, 22.419], [4.777, 10.772, 22.419], [4.777, 13.249, 22.419], [7.16, 3.342, 22.419], [7.16, 5.819, 22.419], [2.394, 8.296, 22.419], [2.394, 10.772, 22.419], [2.394, 13.249, 22.419], [3.585, 2.104, 24.199], [3.585, 4.58, 24.199], [3.585, 7.057, 24.199], [3.585, 9.534, 24.199], [3.585, 12.011, 24.199], [5.969, 2.104, 24.199], [5.969, 4.58, 24.199], [5.969, 7.057, 24.199], [5.969, 9.534, 24.199], [5.969, 12.011, 24.199]]}, "structure_relaxed_by_DFT": {"cell_angstrom": [[4.767, 0.0, 0.0], [-2.383, 12.384, 0.0], [0.0, 0.0, 29.699]], "elements": ["Ta", "Ta", "Ta", "Si", "Si", "Si", "Si", "Si", "Si", "Ta", "Ta", "Ta", "Si", "Si", "Si", "Si", "Si", "Si", "Ta", "Ta", "Ta", "Si", "Si", "Si", "Si", "Si", "Si", "Ta", "Ta", "Ta", "Si", "Si", "Si", "Si", "Si", "Si", "Ta", "Ta", "Ta", "Si", "Si", "Si", "Si", "Si", "Si", "Ta", "Ta", "Ta", "Si", "Si", "Si", "Si", "Si", "Si", "Cu", "Cu", "Cu", "Cu", "Cu", "Cu", "Cu", "Cu", "Cu", "Cu", "Cu", "Cu", "Cu", "Cu", "Cu", "Cu", "Cu", "Cu", "Cu", "Cu", "Cu", "Cu", "Cu", "Cu", "Cu", "Cu", "Cu", "Cu", "Cu", "Cu", "Cu", "Cu", "Cu", "Cu", "Cu", "Cu", "Cu", "Cu", "Cu", "Cu"], "positions_angstrom": [[2.385, 0.001, 5.676], [0.001, 4.129, 5.676], [2.385, 8.257, 5.676], [0.022, 1.412, 5.501], [2.405, 5.54, 5.501], [0.022, 9.668, 5.501], [2.365, 2.716, 5.5], [-0.019, 6.844, 5.5], [2.365, 10.972, 5.5], [3.576, 2.064, 7.782], [1.192, 6.192, 7.782], [-1.191, 10.32, 7.782], [1.261, 3.483, 7.76], [-1.122, 7.611, 7.76], [1.261, 11.739, 7.76], [1.124, 0.645, 7.76], [3.507, 4.773, 7.76], [1.124, 8.901, 7.76], [1.192, 2.064, 9.962], [-1.192, 6.192, 9.962], [1.192, 10.32, 9.962], [3.632, 0.655, 9.962], [1.249, 4.783, 9.962], [-1.134, 8.911, 9.962], [3.518, 3.473, 9.962], [1.134, 7.601, 9.962], [-1.249, 11.729, 9.962], [2.388, -0.002, 12.146], [-0.003, 4.133, 12.146], [2.384, 8.257, 12.15], [0.013, 1.316, 12.156], [2.386, 5.452, 12.159], [0.008, 9.578, 12.166], [2.372, 2.814, 12.156], [-0.006, 6.936, 12.165], [2.381, 11.063, 12.158], [3.576, 2.065, 14.338], [1.19, 6.185, 14.371], [-1.187, 10.332, 14.368], [1.261, 3.491, 14.341], [-1.128, 7.627, 14.343], [1.262, 11.73, 14.342], [1.124, 0.642, 14.343], [3.508, 4.786, 14.341], [1.131, 8.886, 14.345], [1.193, 2.071, 16.441], [-1.191, 6.225, 16.459], [1.193, 10.288, 16.457], [3.555, 0.628, 16.521], [1.183, 4.796, 16.766], [-1.212, 8.972, 16.576], [3.598, 3.499, 16.509], [1.209, 7.532, 16.601], [-1.177, 11.738, 16.76], [4.775, 3.392, 18.58], [4.792, 5.842, 18.739], [4.767, 8.298, 18.493], [4.762, 10.756, 18.738], [4.761, 13.201, 18.594], [7.153, 3.365, 18.581], [7.139, 5.815, 18.741], [2.383, 8.287, 18.513], [2.41, 10.765, 18.735], [2.382, 13.221, 18.594], [3.577, 2.104, 20.485], [3.582, 4.56, 20.521], [3.581, 7.087, 20.489], [3.582, 9.505, 20.539], [3.582, 12.032, 20.548], [5.96, 2.103, 20.462], [5.964, 4.554, 20.548], [5.964, 7.083, 20.541], [5.965, 9.501, 20.488], [5.966, 12.026, 20.526], [4.774, 3.34, 22.39], [4.774, 5.817, 22.39], [4.774, 8.294, 22.39], [4.774, 10.771, 22.39], [4.774, 13.248, 22.39], [7.157, 3.34, 22.39], [7.157, 5.817, 22.39], [2.39, 8.294, 22.39], [2.39, 10.771, 22.39], [2.39, 13.248, 22.39], [3.582, 2.102, 24.17], [3.582, 4.579, 24.17], [3.582, 7.056, 24.17], [3.582, 9.532, 24.17], [3.582, 12.009, 24.17], [5.965, 2.102, 24.17], [5.965, 4.579, 24.17], [5.965, 7.056, 24.17], [5.965, 9.532, 24.17], [5.965, 12.009, 24.17]]}, "run_times": ["search of a film's placings with PET-MAD (94 atoms): 80 s on 16 vCPUs (AMD EPYC).", "r²SCAN+rVV10 relaxation of a slab, 5 runs (40 to 94 atoms): 50 to 261 s each on 16 vCPUs (AMD EPYC)."]}